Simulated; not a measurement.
{"formula": "PdCu3Al4", "space_group": "P4/mmm", "property": "electric field gradients and quadrupole couplings", "method": {"name": "r²SCAN", "program": "our DFT code", "known_error": "In our tests on 74 crystals, 83 quadrupole couplings of various elements lay typically 10% from the measured ones, and within 25% four times in five, though small ones can be far off."}, "notes": ["The gradients are for atoms at rest. Vzz is the tensor's principal value of largest size. A coupling is the size of eQVzz/h, for the isotope's tabulated quadrupole moment Q (Stone, IAEA, INDC(NDS)-0833, 2021). A site's number counts its element's sites in the structure's order.", "The gradient at Pd is what is left of large parts that cancel. In our repeats of gradients over 0.3 × 10²¹ V/m² that passed our other checks, our DFT code's and VASP's sizes differed by over a quarter at 3 of 36 sites of Pd and 12 of 55 of Pt."], "caution": "Some of these results are doubtful; see the notes after them.", "values": {"sites": {"Pd": {"Vzz_1e21_V_per_m2": 1.36, "asymmetry": 0.0, "isotope": "105Pd", "quadrupole_coupling_size_MHz": 21.8, "highest_NQR_line_MHz": 6.53}, "Cu1": {"Vzz_1e21_V_per_m2": -1.67, "asymmetry": 0.0, "Vzz_axis": "along c (towards a neighbouring Cu)", "isotope": "63Cu", "quadrupole_coupling_size_MHz": 8.89, "highest_NQR_line_MHz": 4.44}, "Cu2": {"Vzz_1e21_V_per_m2": -1.16, "asymmetry": 0.0, "Vzz_axis": "along c (towards a neighbouring Cu)", "isotope": "63Cu", "quadrupole_coupling_size_MHz": 6.19, "highest_NQR_line_MHz": 3.1}, "Al1": {"Vzz_1e21_V_per_m2": -0.05, "asymmetry": 0.0, "isotope": "27Al", "quadrupole_coupling_size_MHz": 0.184, "highest_NQR_line_MHz": 0.055}, "Al2": {"Vzz_1e21_V_per_m2": -0.42, "asymmetry": 0.0, "isotope": "27Al", "quadrupole_coupling_size_MHz": 1.48, "highest_NQR_line_MHz": 0.444}}}, "structure": {"cell": {"a": 3.009, "c": 11.695}, "sites": [["Pd", "1a", 0, 0, 0], ["Cu", "1b", 0, 0, 0.5], ["Cu", "2g", 0, 0, 0.2573], ["Al", "2h", 0.5, 0.5, 0.1314], ["Al", "2h", 0.5, 0.5, 0.377]], "relaxed_in": "r²SCAN", "starting_structure": "a calculated one from the Alexandria database"}, "ground_state": {"method": "r²SCAN", "program": "our DFT code", "energy_above_hull_meV_per_atom": 37, "magnetic_order": "none"}, "notes_on_the_results": {"notes": ["By Löwdin's projections, Cu1's d orbitals hold 9.71 electrons, and dxy + dx²−y² − (dxz + dyz)/2 − dz² is 0.00, with z along the axis of Vzz; Cu2's d orbitals hold 9.71 electrons, and dxy + dx²−y² − (dxz + dyz)/2 − dz² is −0.01, with z along the axis of Vzz. These counts move charge from anions to cations, so they compare only between sites with like neighbours, and to about 0.03 electron. A positive imbalance makes Vzz more positive, but uneven p orbitals, which aren't counted, often outweigh it.", "At Pd, Al1 and Al2, a coarser mesh of k-points may change the gradient by up to a quarter, or by 0.04 × 10²¹ V/m² where it is small."]}, "run_times": {"this_property": ["Our DFT code, r²SCAN single point with electric field gradients (8 atoms, 3,610 k-points): 12 s on 16 vCPUs (AMD EPYC).", "Our DFT code, r²SCAN single point with electric field gradients (8 atoms, 1,734 k-points): 23 s on 4 vCPUs (AMD EPYC).", "Our DFT code, r²SCAN single point (8 atoms, 768 k-points): 16 s on 4 vCPUs (AMD EPYC).", "Together these used 5.8 vCPU-minutes."]}}